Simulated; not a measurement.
{"material": "amorphous Sb₂₉Ge₁₇Te₅₄", "family": "selector and phase-change alloys", "design": {"base": "Te", "second": "Ge", "second_percent": 17, "third": "Sb", "third_percent": 29, "fourth": null, "fourth_percent": 0}, "nominal_atomic_percent": {"Ge": 17.0, "Sb": 29.0, "Te": 54.0}, "method": "One cell of this glass, which learned potentials quenched from the melt and DFT then relaxed. One cell's values scatter about the glass's. The melts were cooled under a load, which was chosen to bring six trial glasses near their measured densities. So fast a quench leaves more disorder than a real glass has, and the composition may really crystallise or unmix. VASP then calculated the cells in r²SCAN+rVV10 at one k-point, without spin. A cell counts as relaxed if no force is over 0.15 eV/Å. A learned potential proposes how the ions follow a strain or a field, and directions in which it slides are pinned. That can leave one cell's modulus a fifth too high. The moduli are Voigt's averages, an upper bound. Neighbours are counted within 0.4 Å of the sum of their covalent radii but not across four-membered rings, and their means are over the atoms. The mean bond length averages each kind of bond's median. The formation energy is from the elements' crystals and molecules, whose runs had their own cutoff and k-meshes, with no correction. The electrons' responses are plain r²SCAN's. The spectrum is of independent electrons on a finer mesh, with the empty bands raised by HSE06's shift. Tauc's line is fitted where α is 100,000 to 400,000 per cm. The index is at 1550 nm, from that spectrum alone. The index leaves out the defects' absorption, below the Tauc gap or under 0.25 eV in r²SCAN. A nearly gapless cell's index can be a fifth from the others'.", "check_against_measurements": {"summary": "Against measurements on chalcogenide films and glasses, this method's mean error, and its root-mean-square error in a change, were: density 3% low and 4% (32 cases, and 1 with no value); Young's modulus 14% low and 20% (32 cases); index 7% high and 11% (18 cases); dielectric constant κ 4% high and 24% (8 cases, and 2 with no value); Tauc gap 22% low and 29% (27 cases). Over amorphous materials of all sorts, they were 1% high and 2% for 50 bond lengths, and 1% high and 13% for 53 coordination numbers. Between like materials the Tauc gap did no better than predicting no change. There were too few cases to judge dielectric constant κ. No formation energy or thermal conductivity was compared.", "properties": {"density": {"bar": "met", "least_change_taken_as_resolved": "10%"}, "Young's modulus": {"bar": "missed, with an error in a change of 20%, against a bar of 13% and 44% for predicting no change", "least_change_taken_as_resolved": "22%"}, "refractive index": {"bar": "missed, with an error in a change of 11%, against a bar of 3.5% and 22% for predicting no change", "least_change_taken_as_resolved": "13%"}, "mean bond length": {"bar": "missed, with an error in a change of 2.7% among films, against a bar of 2% and 22% for predicting no change", "least_change_taken_as_resolved": "4%"}, "mean coordination number": {"bar": "missed, with an error in a change of 13% (15% among films), against a bar of 10% and 69% for predicting no change", "least_change_taken_as_resolved": "17%"}}, "failed": {"Tauc gap, between like materials": "an error in a change of 29%, against a bar of 9% and 24% for predicting no change"}}, "atoms_in_the_cell": {"Ge": 17, "Sb": 28, "Te": 53}, "density_g_per_cm3": 5.721, "youngs_modulus_gpa": 22.611, "mean_coordination": 2.776, "mean_bond_length_angstrom": 2.82, "formation_energy_ev_per_atom": 0.027, "refractive_index": 5.015, "tauc_gap_ev": 0.544, "bulk_modulus_gpa": 18.638, "shear_modulus_gpa": 8.711, "hse06_gap_between_levels_at_gamma_ev": 0.881, "failures": ["It gave no response to a field. Its ε∞ was very uneven or far too large, as a level in the gap can make it, and is left out."], "structure_from_the_learned_potential": {"cubic_cell_side_angstrom": 14.757, "positions_angstrom": {"Ge": [[8.473, 11.034, 5.657], [3.546, 2.614, 3.799], [7.69, 10.899, 3.32], [7.94, 14.46, 11.346], [13.534, 10.633, 13.63], [9.944, 11.983, 9.457], [4.808, 6.572, 12.773], [12.831, 4.674, 9.31], [10.715, 2.754, 14.083], [7.862, 12.037, 0.051], [4.298, 14.096, 11.874], [5.27, 5.747, 1.542], [11.143, 12.138, 11.73], [4.672, 12.968, 0.995], [8.795, 5.466, 13.006], [5.624, 11.835, 9.366], [13.3, 6.825, 5.814]], "Sb": [[0.032, 3.375, 7.989], [6.389, 4.223, 5.489], [1.731, 10.347, 0.987], [0.276, 6.564, 12.736], [6.089, 3.812, 9.934], [6.462, 3.413, 0.814], [2.247, 8.627, 4.869], [7.331, 7.492, 1.531], [5.42, 9.505, 2.932], [1.506, 0.032, 2.191], [12.685, 0.949, 3.422], [1.851, 0.257, 9.451], [13.008, 9.973, 9.771], [4.027, 5.159, 8.294], [6.538, 7.408, 7.193], [1.135, 12.188, 9.755], [11.101, 7.46, 2.961], [0.97, 5.335, 3.336], [0.309, 10.389, 6.19], [10.379, 3.779, 5.527], [1.508, 14.622, 5.942], [6.668, 8.352, 9.888], [12.273, 1.244, 12.488], [9.164, 14.657, 6.534], [11.58, 5.168, 12.894], [0.179, 3.163, 0.612], [9.229, 8.605, 6.659], [12.864, 6.863, 10.868]], "Te": [[13.761, 0.581, 0.529], [14.391, 13.291, 4.266], [0.857, 9.409, 12.631], [3.334, 6.831, 0.128], [2.521, 11.896, 7.239], [13.923, 0.953, 9.246], [1.312, 5.864, 6.094], [4.752, 4.016, 12.456], [5.13, 9.504, 6.07], [7.238, 13.323, 2.477], [10.136, 1.92, 1.796], [8.592, 6.842, 4.254], [11.271, 5.763, 7.429], [2.97, 11.176, 3.497], [14.428, 3.401, 12.587], [10.972, 3.246, 10.508], [8.894, 5.035, 1.068], [13.689, 12.854, 12.227], [3.679, 11.607, 11.537], [5.926, 14.517, 13.863], [0.34, 8.05, 2.78], [10.302, 9.012, 9.404], [13.137, 6.769, 0.061], [7.745, 11.722, 11.149], [4.292, 2.724, 6.708], [8.21, 2.97, 7.295], [14.699, 8.344, 8.19], [0.766, 2.341, 4.355], [11.98, 9.198, 5.02], [11.929, 1.582, 6.285], [1.913, 4.233, 9.936], [5.43, 14.585, 9.551], [13.171, 12.301, 8.208], [2.098, 12.991, 14.658], [2.931, 2.28, 0.816], [11.145, 9.808, 13.035], [9.495, 10.249, 1.571], [7.139, 7.716, 13.323], [6.884, 12.77, 6.743], [10.52, 13.991, 2.802], [3.771, 14.559, 4.206], [6.628, 2.278, 3.429], [8.067, 5.841, 10.054], [13.734, 11.08, 1.417], [12.647, 5.05, 3.632], [8.386, 2.745, 12.797], [5.41, 10.518, 0.106], [10.723, 12.361, 5.56], [10.055, 13.961, 13.294], [3.955, 7.732, 10.605], [4.003, 5.732, 3.801], [2.251, 0.891, 12.157], [9.901, 0.054, 9.279]]}}, "structure_relaxed_by_dft": {"cubic_cell_side_angstrom": 14.904, "positions_angstrom": {"Ge": [[8.524, 11.384, 5.796], [3.556, 2.419, 3.873], [7.733, 11.062, 3.434], [7.898, 14.496, 11.897], [13.592, 10.762, 13.776], [9.974, 12.25, 9.695], [4.822, 6.505, 12.885], [13.16, 4.889, 9.132], [10.566, 1.711, 13.496], [7.873, 12.062, 0.193], [4.311, 14.194, 12.072], [5.461, 5.758, 1.644], [11.238, 12.465, 11.95], [4.533, 12.965, 1.071], [9.19, 5.321, 13.265], [5.811, 12.115, 9.52], [13.522, 7.128, 5.562]], "Sb": [[0.186, 3.492, 7.762], [6.493, 4.159, 5.613], [1.649, 10.241, 1.048], [0.5, 6.759, 12.763], [6.024, 3.931, 9.889], [6.641, 3.336, 1.06], [2.43, 8.86, 5.021], [7.473, 7.557, 1.582], [5.529, 9.531, 2.943], [1.539, 14.502, 1.904], [12.916, 0.948, 3.786], [1.998, 0.102, 9.593], [12.974, 10.004, 9.841], [3.978, 5.33, 8.296], [6.411, 7.729, 7.127], [1.007, 12.28, 9.903], [10.995, 7.486, 2.931], [1.322, 5.382, 3.408], [0.333, 10.512, 6.235], [10.572, 4.074, 5.595], [1.461, 14.886, 6.017], [6.582, 8.52, 9.858], [12.353, 1.257, 11.427], [9.467, 0.189, 6.766], [12.173, 4.927, 12.983], [14.844, 2.951, 0.763], [9.26, 8.84, 6.705], [13.091, 6.824, 11.041]], "Te": [[13.773, 0.322, 0.878], [14.394, 13.487, 4.484], [0.795, 9.581, 12.682], [3.426, 6.6, 0.188], [2.368, 12.16, 7.357], [14.29, 0.927, 8.976], [1.308, 5.989, 6.162], [4.757, 3.991, 12.437], [5.209, 10.044, 6.148], [7.087, 13.425, 2.479], [11.092, 2.615, 1.025], [8.563, 6.841, 4.376], [11.469, 6.1, 7.43], [2.882, 11.325, 3.439], [14.48, 3.082, 12.759], [11.171, 3.523, 10.191], [9.142, 4.882, 1.147], [13.807, 13.074, 12.51], [3.773, 11.706, 11.527], [5.83, 14.625, 14.14], [0.384, 8.101, 3.098], [10.248, 9.159, 9.471], [13.618, 6.62, 0.013], [7.852, 11.803, 11.448], [4.228, 2.836, 6.747], [8.351, 3.017, 7.442], [14.82, 8.539, 8.239], [0.817, 2.399, 4.298], [11.838, 9.368, 4.795], [12.166, 1.984, 6.583], [1.965, 4.137, 9.896], [5.633, 14.847, 9.886], [13.227, 12.39, 8.379], [1.943, 12.778, 14.521], [2.678, 2.009, 0.697], [11.158, 10.089, 13.187], [9.592, 10.497, 1.701], [7.272, 7.34, 13.486], [7.099, 13.339, 6.798], [10.404, 14.423, 3.508], [3.861, 14.699, 4.571], [6.94, 2.201, 3.603], [7.936, 6.014, 10.041], [13.781, 10.911, 1.436], [12.717, 5.198, 3.64], [8.273, 2.808, 12.746], [5.423, 10.516, 0.201], [10.917, 12.646, 5.642], [9.993, 14.001, 13.868], [3.93, 7.773, 10.735], [4.173, 5.846, 3.906], [2.204, 0.801, 12.296], [9.854, 0.15, 9.755]]}}, "run_times": ["melt and quench on a learned NEP in LAMMPS, and an anneal on PET-MAD-S 1.6, 6 runs (98 to 102 atoms): 837 to 1,395 s each on 4 vCPUs (AMD EPYC).", "r²SCAN+rVV10 relaxation in VASP, 6 runs (98 to 102 atoms): 565 to 3,253 s each on 16 vCPUs (AMD EPYC, Intel Xeon).", "r²SCAN response to a field in VASP, with no result, 3 runs: 112 to 162 s each on 16 vCPUs (AMD EPYC).", "r²SCAN+rVV10 elastic constants in VASP, 6 runs (98 to 102 atoms): 1,382 to 2,054 s each on 16 vCPUs (AMD EPYC, Intel Xeon).", "HSE06 levels in VASP, 4 runs (98 to 102 atoms): 149 to 273 s each on 16 vCPUs (AMD EPYC, Intel Xeon).", "r²SCAN optical spectrum in VASP, 4 runs (98 to 102 atoms): 439 to 691 s each on 16 vCPUs (AMD EPYC, Intel Xeon).", "r²SCAN response to a field in VASP (98 atoms): 8,065 s on 16 vCPUs (AMD EPYC).", "r²SCAN+rVV10 force constants in VASP (98 atoms): 618 s on 16 vCPUs (AMD EPYC)."]}